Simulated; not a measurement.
{"formula": "Pt9Cu2Zn", "space_group": "P4/mmm", "property": "relaxed structure and formation energy", "method": {"name": "r²SCAN", "program": "our DFT code", "known_error": "On alloys and other crystals with few anions or none in our tests, it missed measured formation enthalpies by 0.05 eV per atom and volumes by 1.5% on average. Its competing phases and elements may have used any of our builds. Put on one zero, their energies agreed within 0.13 meV per atom in nine of ten, but about one magnetic run in fifty ended in another state."}, "notes": ["A learned potential took the relaxation's first steps, and DFT finished it. No distortion of lower symmetry was looked for, except any that an order of spins or orbitals brings, so the crystal may be unstable against one.", "The values with spin–orbit coupling rest on a further run, with no atom moved. All the others leave it out. In our tests on six compounds, our DFT code and VASP differed by 0.01 eV per atom on average in the coupling's effect on the formation energy.", "The hull is built from a list of measured and predicted phases of these elements, in the same method. Most of those were relaxed by a learned potential and then loosely by DFT, which in a few left the potential's cell as it was.", "In our tests the cohesive energies of 22 transition metals missed by 0.4 eV per atom on average, and a compound carries its elements' errors in proportion.", "The states at the Fermi level are averaged over about 0.1 eV.", "A label such as Pt1 counts that element's sites, in the structure's order.", "The formation energy is relative to fcc Pt, fcc Cu and hcp Zn.", "Our list of phases has no other structure of this formula, so none was compared."], "structure": {"cell": {"a": 3.874, "c": 11.622}, "sites": [["Pt", "1a", 0, 0, 0], ["Pt", "2e", 0, 0.5, 0.5], ["Pt", "2g", 0, 0, 0.3339], ["Pt", "4i", 0, 0.5, 0.1682], ["Cu", "2h", 0.5, 0.5, 0.3348], ["Zn", "1c", 0.5, 0.5, 0]], "relaxed_in": "r²SCAN", "before_relaxation": {"source": "a calculated one from the Alexandria database", "space_group": "P4/mmm", "cell": {"a": 3.912, "c": 11.751}, "sites": [["Pt", "1a", 0, 0, 0], ["Pt", "2e", 0, 0.5, 0.5], ["Pt", "2g", 0, 0, 0.3338], ["Pt", "4i", 0, 0.5, 0.1682], ["Cu", "2h", 0.5, 0.5, 0.3348], ["Zn", "1c", 0.5, 0.5, 0]]}}, "values": {"formation_energy_eV_per_atom": -0.218, "energy_above_hull_meV_per_atom": 0, "cohesive_energy_eV_per_atom": 5.25, "band_gap_eV": 0.0, "states_at_fermi_level_per_eV_per_atom": 0.75, "unenhanced_sommerfeld_coefficient_mJ_per_K2_per_mol_of_atoms": 1.78, "density_g_per_cm3": 18.54, "volume_Å3_per_atom": 14.54, "magnetic_order": "none", "formation_energy_with_spin_orbit_eV_per_atom": -0.2, "band_gap_with_spin_orbit_eV": 0.0, "states_at_fermi_level_with_spin_orbit_per_eV_per_atom": 0.78, "dimensions_of_bonding": 3, "is_polar": false, "nearest_neighbours_Å": {"Pt–Cu": 2.73, "Pt–Pt": 2.73, "Pt–Zn": 2.74}, "neighbours": {"Pt1": "4 Zn at 2.74 Å and 8 Pt at 2.75 Å [cuboctahedron]", "Pt2": "4 Cu at 2.73 Å and 8 Pt at 2.74 Å [cuboctahedron]", "Pt3": "8 Pt (4 at 2.73 and 4 at 2.74 Å) and 4 Cu at 2.74 Å [cuboctahedron]", "Pt4": "8 Pt (2 at 2.73, 4 at 2.74 and 2 at 2.75 Å), 2 Cu at 2.74 Å and 2 Zn at 2.75 Å [cuboctahedron]", "Cu": "12 Pt (4 at 2.73 and 8 at 2.74 Å) [cuboctahedron]", "Zn": "12 Pt (4 at 2.74 and 8 at 2.75 Å) [cuboctahedron]"}, "shortest_distances_of_other_pairs_Å": {"Cu–Cu": 3.84, "Zn–Zn": 3.87, "Cu–Zn": 3.89}, "lowest_mixture_of_other_formulas": [{"formula": "Pt3Cu", "space_group": "Cmmm", "share_of_atoms": 0.583, "formation_energy_eV_per_atom": -0.141, "structure_is_from": "Alexandria"}, {"formula": "Pt15CuZn4", "space_group": "P4/mmm", "share_of_atoms": 0.417, "formation_energy_eV_per_atom": -0.32, "structure_is_from": "Alexandria"}], "energy_above_that_mixture_meV_per_atom": -3}, "notes_on_the_results": {"notes": ["No lower state came from starting with parallel spins."]}, "run_times": {"relaxation_and_ground_state": ["The learned potential PET-MAD, first guess at the structure, which DFT may not use (12 atoms): 12 s on 4 vCPUs (Intel Xeon).", "Our DFT code, r²SCAN single point, 5 runs (12 atoms): from 11 s (243 k-points, light settings) to 25 s (486 k-points) on 4 vCPUs (Intel Xeon), summing to 95 s.", "Our DFT code, r²SCAN relaxation, 2 runs (12 atoms, 4 steps): 5 s (256 k-points) and 6 s (486 k-points) on 16 vCPUs (AMD EPYC).", "Our DFT code, r²SCAN single point with band energies (12 atoms, 256 k-points, bands at 126 k-points): 12 s on 16 vCPUs (Intel Xeon).", "Our DFT code, r²SCAN single point with density of states (12 atoms, 128 k-points, 1,024-point k-mesh for the density of states): 37 s on 4 vCPUs (Intel Xeon).", "Our DFT code, r²SCAN+SOC single point with density of states (12 atoms, 128 k-points, 1,024-point k-mesh for the density of states): 24 s on 16 vCPUs (AMD EPYC).", "Together these used 22 vCPU-minutes."]}}